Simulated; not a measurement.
{"formula": "Zr3Zn2Al", "space_group": "Cmmm", "property": "plasma frequency and Fermi velocity", "method": {"name": "r²SCAN", "program": "The DFT code and BoltzTraP2 26.3.1", "known_error": "In our tests on 28 metals, its plasma frequencies missed the measured ones by 13% in the median and were mostly too high, most of all in the magnets Fe and FeSn, at 1.7 and 2.6 times the measured."}, "notes": ["BoltzTraP2 interpolated the bands from 312 irreducible k-points. The sums over the Fermi surface are at 300 K, without spin–orbit coupling. The plasma frequency is Drude's, unscreened. All electrons are taken to have one mean free path λ, which isn't calculated. Correlations that make electrons heavier are left out."], "structure": {"cell": {"a": 4.867, "b": 14.549, "c": 3.169}, "sites": [["Zr", "2a", 0, 0, 0], ["Zr", "4i", 0, 0.3307, 0], ["Zn", "4j", 0, 0.1666, 0.5], ["Al", "2c", 0.5, 0, 0.5]], "relaxed_in": "r²SCAN", "starting_structure": "a calculated one from the Alexandria database"}, "values": {"plasma_frequency_eV": 3.15, "rms_fermi_velocity_1e5_m_per_s": 3.64, "resistivity_times_mean_free_path_1e-16_ohm_m2": 19.2, "lowest_plasma_frequency_eV": 2.35, "highest_plasma_frequency_eV": 4.04, "resistivity_times_mean_free_path_along_best_axis_1e-16_ohm_m2": 12.6, "resistivity_times_mean_free_path_along_worst_axis_1e-16_ohm_m2": 32.6}, "ground_state": {"method": "r²SCAN", "program": "dft", "energy_above_hull_meV_per_atom": 71, "magnetic_order": "none"}, "notes_on_the_results": {"notes": ["The plasma frequency is 4.04 eV along c, 2.83 along b and 2.35 along a, with a root mean square of 3.15. On their own k-mesh, these sums have 0.54 states per eV and atom at the Fermi level.", "The resistivity times λ is 12.6 × 10⁻¹⁶ Ω m² along c, 21.7 along b and 32.6 along a, with a harmonic mean of 19.2."]}, "run_times": {"this_property": ["r²SCAN single point with band energies (6 atoms, 384 k-points, bands at 126 k-points): 12 s on 4 vCPUs (Intel Xeon).", "r²SCAN single point with band energies, 2 runs (6 atoms, 384 k-points): 5 s (bands at 312 k-points) and 7 s (bands at 320 k-points) on 16 vCPUs (AMD EPYC).", "BoltzTraP2, band interpolation and Boltzmann transport, 2 runs (6 atoms): 4 s (4 bands, 126 irreducible k-points) and 4 s (5 bands, 312 irreducible k-points) on 4 vCPUs (Intel Xeon).", "Together these used 4.5 vCPU-minutes."]}}